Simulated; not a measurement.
{"formula": "Bi14O16(SeO4)5", "space_group": "C2", "property": "point defect", "of": {"defect": "F on O's site", "site": ["O", "4c", 0.232, 0.2197, 0.3066]}, "method": {"name": "DD-RSH-CAM supercell at one k-point, with the atoms held where r²SCAN left them after a search in PBEsol, and corrected for its size", "program": "VASP 6.6.1, with our DFT code for the band gap and the permittivities, and pydefect 0.10.1 for the correction", "known_error": "Seventeen donors' levels were 0.19 eV from measured ones on average, but the six deeper than 0.1 eV were 0.4 off and the worst 1.7."}, "notes": ["Charges from +1 to −1 were calculated, in a supercell of 110 atoms whose images lie 10.1 Å apart. There, at one mean-value k-point, away from Γ, VASP relaxed 14 defect structures with PBEsol, and then, with r²SCAN, the best at each charge that the defect held. A relaxation stops, often at its first step in the second functional, once it is predicted to gain under 4 meV more in the first or 8 meV in the second, and that gain is counted. One that runs out of steps may have up to 50 meV left. The size correction (after Kumagai and Oba) uses a static permittivity of 22 to 47 by axis. Of three sites it is on the one that is lowest at a charge of +1, by 1.06 and 1.16 eV in PBEsol. Its other charges were started only there, and on another site its levels may differ. Of the 19 sites that O has, only three were calculated.", "VASP then ran DD-RSH-CAM on four of the defect's structures and on the perfect cell, with the atoms held. Those are the states that were stable in r²SCAN or might become so, and the hybrid hasn't tested any other charge. The valence-band top is the perfect cell's highest level, moved by r²SCAN's step from its k-point to the true top, and the gap of 4.7 eV is DD-RSH-CAM's by our DFT code. These values leave out spin–orbit coupling, which narrows the ground state's gap by 0.38 eV. DD-RSH-CAM's share of exact exchange falls from 100% at short range to 20% at long range, which is the inverse of the crystal's electronic permittivity, and is half way between at 0.4 Å.", "Only the nearest neighbours are listed, so longer bonds may be left out.", "In our tests on nine oxides of Zn, Cd or main-group metals, DD-RSH-CAM's gap was always wider than the measured one, by 0.7 eV on average. So this gap may be too wide, and levels may lie nearer one edge or both than is given.", "The remaining notes are on the crystal's structure and ground state.", "With spin–orbit coupling a gap in r²SCAN is usually too narrow, so it needn't be nearer the real one than the gap without."], "caution": "Some of these results are doubtful; see the notes after them.", "structure": {"cell": {"a": 35.095, "b": 5.72, "c": 8.316, "beta": 101.44}, "sites": [["Bi", "4c", 0.0262, 0.0028, 0.3217], ["Bi", "4c", 0.0513, 0.499, 0.6129], ["Bi", "4c", 0.1021, 0.4945, 0.2621], ["Bi", "4c", 0.1314, 0.9895, 0.5538], ["Bi", "4c", 0.1788, 0.0031, 0.2172], ["Bi", "4c", 0.2107, 0.5707, 0.5323], ["Bi", "4c", 0.2441, 0, 0.8178], ["Se", "2a", 0, 0.4949, 0], ["Se", "4c", 0.0796, 0.0038, 0.938], ["Se", "4c", 0.1682, 0.5238, 0.893], ["O", "2b", 0, 0.2317, 0.5], ["O", "2b", 0, 0.7249, 0.5], ["O", "4c", 0.0132, 0.3366, 0.8538], ["O", "4c", 0.0356, 0.6575, 0.1016], ["O", "4c", 0.0443, 0.8658, 0.8116], ["O", "4c", 0.0669, 0.1319, 0.0991], ["O", "4c", 0.0732, 0.2731, 0.4307], ["O", "4c", 0.0778, 0.7592, 0.4444], ["O", "4c", 0.0967, 0.1939, 0.823], ["O", "4c", 0.1139, 0.8183, 0.0203], ["O", "4c", 0.1344, 0.5819, 0.7304], ["O", "4c", 0.1479, 0.2227, 0.3695], ["O", "4c", 0.1519, 0.7395, 0.3828], ["O", "4c", 0.1575, 0.4089, 0.0602], ["O", "4c", 0.1938, 0.7643, 0.9525], ["O", "4c", 0.1997, 0.9244, 0.6181], ["O", "4c", 0.1992, 0.3426, 0.8296], ["O", "4c", 0.2295, 0.7376, 0.3308], ["O", "4c", 0.232, 0.2197, 0.3066]], "relaxed_in": "r²SCAN", "starting_structure": "a guess, made by putting other elements into another crystal's structure, and relaxing or resizing it with learned potentials"}, "values": {"host_band_gap_eV": 4.74, "stable_charges": [1, -1], "transition_levels": [{"charges": "+1/-1", "above_valence_band_eV": 2.72, "below_conduction_band_eV": 2.03}]}, "ground_state": {"method": "r²SCAN", "program": "our DFT code", "energy_above_hull_meV_per_atom": 0, "magnetic_order": "none"}, "notes_on_the_results": {"notes": ["As the Fermi level rises through the gap, the defect's charge goes from +1 to −1. (+1/−1) lies 2.72 eV above the valence-band top and 2.03 eV below the conduction-band bottom. It takes more than one electron at once (negative U), and there the charge 0 lies 1.08 eV higher.", "Counting from the valence-band top, the study from r²SCAN's energies, in HSE06's gap of 3.9 eV, has (+1/−1) at 1.83 eV. That puts (+1/−1) 2.03 eV below HSE06's conduction-band bottom.", "At a charge of +1, it has 3 Bi at 2.26 to 2.74 Å and 2 O at 2.67 to 2.76 Å, where O had 3 Bi at 2.16 to 2.34 Å and 2 O at 2.63 to 2.77 Å. At a charge of −1, it has 2 Bi at 2.32 to 2.53 Å and 2 O at 2.76 to 2.80 Å, where O had 3 Bi at 2.16 to 2.34 Å and 2 O at 2.63 to 2.77 Å (of which 1 Bi is now 2.90 Å away), and one O atom has moved 2.3 Å towards the defect's site.", "At a charge of −1, DD-RSH-CAM leaves a force of 1.8 eV/Å, net of any in the perfect cell, on an atom, so that state might gain up to some tenths of an eV by relaxing.", "The remaining notes are on the crystal's structure and ground state.", "The ground state's band edges weren't searched for again with spin–orbit coupling, so its gap with that may be too wide.", "Without spin–orbit coupling, a wide gap in r²SCAN of an oxide of Bi is typically within about 10% of the measured edge of absorption."]}, "run_times": {"this_property": ["Our DFT code, r²SCAN DFPT permittivity and Born charges with their ground state (55 atoms, 15 k-points, further k-points of its own for the field's response): 1.9 min on 16 vCPUs (AMD EPYC).", "Our DFT code, RPA@r²SCAN dielectric matrix at one q-point with its ground state (55 atoms, 3 k-points, 3,413 empty bands, 100 eV screening cutoff): 12 min on 16 vCPUs (AMD EPYC).", "Our DFT code, DD-RSH-CAM single point (55 atoms, 15 k-points): 7.7 min on 32 vCPUs (AMD EPYC).", "Our DFT code, DD-RSH-CAM's screened stand-in single point with band energies (55 atoms, 15 k-points, bands at 3 k-points): 10 min on 32 vCPUs (AMD EPYC).", "Our DFT code, r²SCAN single point (55 atoms, 60 k-points): 39 s on 16 vCPUs (AMD EPYC).", "Our DFT code, HSE06 single point with band energies (55 atoms, 15 k-points, bands at 3 k-points): 7.6 min on 32 vCPUs (AMD EPYC).", "Our DFT code, r²SCAN single point with band energies (55 atoms, 25 k-points, bands at 4 k-points): 28 s on 16 vCPUs (AMD EPYC).", "Our DFT code, r²SCAN DFPT Γ-point phonons, permittivity and Born charges with their ground state (55 atoms, 15 k-points, further k-points of its own for the field's response): 10 min on 16 vCPUs (AMD EPYC).", "Our DFT code, r²SCAN DFPT Γ-point phonons with their ground state (55 atoms, 60 k-points): 51 min on 16 vCPUs (AMD EPYC).", "pydefect, finite-size charge corrections, 22 runs: 2 to 6 s each on 4 vCPUs, summing to 68 s.", "Its runs, timed or not, include those on the perfect crystal, and the semilocal search for the defect's structures."]}}